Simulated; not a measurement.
{"formula": "FeRh4CuAl2", "space_group": "P4/mmm", "property": "Bader charges", "method": {"name": "r²SCAN, with Bader's analysis of the density", "program": "our DFT code", "known_error": "In our tests on over 100 crystals, our DFT code's and VASP's mean charges of an element differed by 0.01 e in the median, and by about 0.3 e at most, in perchlorates, where our DFT code's match a calculation with all the electrons."}, "notes": ["Sites are numbered by element in the order of the structure's list, and are given only where an element's atoms differ by 0.05 e or more.", "A Bader charge is not an oxidation state: in a salt it's usually smaller, and in an alloy it also counts how the atoms share the space.", "Our own script averages the atoms' charges, and gives any maximum of the density on a bond between two like atoms of a non-metal or metalloid to those atoms.", "Electrons between the atoms, as in an electride, count as an atom's unless the density has a maximum there.", "The remaining notes are on the crystal's structure and ground state.", "r²SCAN puts the magnetic metals Cr, Fe and Co too low in energy beside many of their compounds, so one that has been made can seem unstable, most of all where that element is among its competing phases.", "r²SCAN can give a metal moments that are too large, or that the real one lacks, and can choose the wrong order."], "structure": {"cell": {"a": 4.199, "c": 5.949}, "sites": [["Fe", "1a", 0, 0, 0], ["Rh", "4i", 0, 0.5, 0.2486], ["Cu", "1d", 0.5, 0.5, 0.5], ["Al", "1b", 0, 0, 0.5], ["Al", "1c", 0.5, 0.5, 0]], "relaxed_in": "r²SCAN", "starting_structure": "a calculated one from the Open Quantum Materials Database"}, "values": {"mean_charges_e": {"Fe": 0.76, "Rh": -1.23, "Cu": 0.17, "Al": 2.0}, "charges_of_unlike_sites_e": {"Al1": 1.96, "Al2": 2.03}, "mean_basin_volumes_Å3": {"Fe": 9.8, "Rh": 18.5, "Cu": 10.5, "Al": 5.4}}, "ground_state": {"method": "r²SCAN", "program": "our DFT code", "energy_above_hull_meV_per_atom": 8, "magnetic_order": "ferromagnetic"}, "run_times": {"this_property": ["Our DFT code, r²SCAN single point with Bader charges (8 atoms, 1,152 k-points, spin-polarised): 97 s on 4 vCPUs (AMD EPYC)."]}}